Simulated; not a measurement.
{"series": "Core levels after adsorption of ZnEt2 on bare Al₂O₃", "what_changes": "its form and face", "about": "These values are gathered from the members' own records, and the series may have further members that aren't given here. A pair of members is compared in the methods that have both. The methods disagree on it if two put it in opposite orders, each by more than any stated margin, and it's otherwise too close to tell if one is within that margin. Signs are counted likewise. A percentage is null where the mean size is within the margin. Agreement between methods doesn't show that they're right.", "quantities": [{"quantity": "Zn 2p3/2 binding energy from the clean face's vacuum level, in eV", "methods_and_checks": ["Plane-wave PAW DFT in VASP 6.6.1, as the difference of total energies with and without a core hole, corrected on a surface for the hole's periodic images. Each functional takes the same structure, which r²SCAN+rVV10 in our DFT code relaxed, mostly from a learned potential's proposal. Each element's binding energies are tied to one measured line, so the functionals' agreement on their size shows little, and it's their changes between members that test them. The runs have a frozen core, and on our test molecules r²SCAN's 2p shifts of Al, Si, P and S were on average 6 to 7% larger than all-electron PySCF's, by up to 0.6 eV, and some metals' were off by as large a share or more. A small shift whose initial- and final-state parts nearly cancel can be off by a larger one. A member with unlike atoms of an element gives the sort that its note names. Unless the quantity names an element, that atom can be of another element from one member to the next, as the one that binds comes first. Outside metals each face has its own zero, its vacuum level, so a change of binding energy between faces includes that of their potentials, and spectra wouldn't show it as it stands. Members can differ in their site and coverage, and their own records have the known errors."], "members": [{"member": "bare α-Al₂O₃(0001)", "note": "2p3/2 of Zn in ZnEt2, bonded to 2 C, and to O and Al of the surface; its sort is unchecked against measurements", "r²SCAN": 1027.72, "HSE06": 1027.79, "PBEsol": 1027.6}, {"member": "bare amorphous Al₂O₃", "note": "2p3/2 of Zn in ZnEt2, bonded to 2 C, and to O and Al of the surface; its sort is unchecked against measurements", "r²SCAN": 1027.5, "HSE06": 1027.55, "PBEsol": 1027.38}], "agreement": {"margin": 0.1, "all methods": {"on_each_member's_sign": {"agree": 2, "disagree": 0}, "on_each_pair's_order": {"agree": 1, "disagree": 0}}, "HSE06 against r²SCAN": {"on_each_member's_sign": {"agree": 2, "disagree": 0}, "on_each_pair's_order": {"agree": 1, "disagree": 0}, "mean_difference": 0.06, "mean_absolute_difference_as_percent_of_the_mean_size": 0.0, "mean_absolute_difference_in_changes_between_members_as_percent_of_their_mean_size": 9.1}, "PBEsol against r²SCAN": {"on_each_member's_sign": {"agree": 2, "disagree": 0}, "on_each_pair's_order": {"agree": 1, "disagree": 0}, "mean_difference": -0.12, "mean_absolute_difference_as_percent_of_the_mean_size": 0.0, "mean_absolute_difference_in_changes_between_members_as_percent_of_their_mean_size": 0.0}}}, {"quantity": "shift from free ZnEt2's Zn bonded to 2 C, in eV", "methods_and_checks": ["Plane-wave PAW DFT in VASP 6.6.1, as the difference of total energies with and without a core hole, corrected on a surface for the hole's periodic images. Each functional takes the same structure, which r²SCAN+rVV10 in our DFT code relaxed, mostly from a learned potential's proposal. Each element's binding energies are tied to one measured line, so the functionals' agreement on their size shows little, and it's their changes between members that test them. The runs have a frozen core, and on our test molecules r²SCAN's 2p shifts of Al, Si, P and S were on average 6 to 7% larger than all-electron PySCF's, by up to 0.6 eV, and some metals' were off by as large a share or more. A small shift whose initial- and final-state parts nearly cancel can be off by a larger one. A member with unlike atoms of an element gives the sort that its note names. Unless the quantity names an element, that atom can be of another element from one member to the next, as the one that binds comes first. Outside metals each face has its own zero, its vacuum level, so a change of binding energy between faces includes that of their potentials, and spectra wouldn't show it as it stands. Members can differ in their site and coverage, and their own records have the known errors."], "members": [{"member": "bare α-Al₂O₃(0001)", "note": "2p3/2 of Zn in ZnEt2, bonded to 2 C, and to O and Al of the surface; counted from free ZnEt2's Zn bonded to 2 C; its sort is unchecked against measurements", "r²SCAN": -0.69, "HSE06": -0.62, "PBEsol": -0.77}, {"member": "bare amorphous Al₂O₃", "note": "2p3/2 of Zn in ZnEt2, bonded to 2 C, and to O and Al of the surface; counted from free ZnEt2's Zn bonded to 2 C; its sort is unchecked against measurements", "r²SCAN": -0.92, "HSE06": -0.85, "PBEsol": -0.99}], "agreement": {"margin": 0.1, "all methods": {"on_each_member's_sign": {"agree": 2, "disagree": 0}, "on_each_pair's_order": {"agree": 1, "disagree": 0}}, "HSE06 against r²SCAN": {"on_each_member's_sign": {"agree": 2, "disagree": 0}, "on_each_pair's_order": {"agree": 1, "disagree": 0}, "mean_difference": 0.07, "mean_absolute_difference_as_percent_of_the_mean_size": 8.7, "mean_absolute_difference_in_changes_between_members_as_percent_of_their_mean_size": 0.0}, "PBEsol against r²SCAN": {"on_each_member's_sign": {"agree": 2, "disagree": 0}, "on_each_pair's_order": {"agree": 1, "disagree": 0}, "mean_difference": -0.075, "mean_absolute_difference_as_percent_of_the_mean_size": 9.3, "mean_absolute_difference_in_changes_between_members_as_percent_of_their_mean_size": 4.3}}}, {"quantity": "C 1s binding energy from the clean face's vacuum level, in eV", "methods_and_checks": ["Plane-wave PAW DFT in VASP 6.6.1, as the difference of total energies with and without a core hole, corrected on a surface for the hole's periodic images. Each functional takes the same structure, which r²SCAN+rVV10 in our DFT code relaxed, mostly from a learned potential's proposal. Each element's binding energies are tied to one measured line, so the functionals' agreement on their size shows little, and it's their changes between members that test them. The runs have a frozen core, and on our test molecules r²SCAN's 2p shifts of Al, Si, P and S were on average 6 to 7% larger than all-electron PySCF's, by up to 0.6 eV, and some metals' were off by as large a share or more. A small shift whose initial- and final-state parts nearly cancel can be off by a larger one. A member with unlike atoms of an element gives the sort that its note names. Unless the quantity names an element, that atom can be of another element from one member to the next, as the one that binds comes first. Outside metals each face has its own zero, its vacuum level, so a change of binding energy between faces includes that of their potentials, and spectra wouldn't show it as it stands. Members can differ in their site and coverage, and their own records have the known errors."], "members": [{"member": "bare α-Al₂O₃(0001)", "note": "1s of C in ZnEt2, bonded to 2 H, C and Zn, and to Al of the surface; the mean of 1 at 289.68 and 1 at 290.05 in r²SCAN; its sort is unchecked against measurements", "r²SCAN": 289.86, "HSE06": 289.91, "PBEsol": 289.99}, {"member": "bare amorphous Al₂O₃", "note": "1s of C in ZnEt2, bonded to 2 H, C and Zn, and to Al of the surface; its sort is unchecked against measurements", "r²SCAN": 289.74, "HSE06": 289.8, "PBEsol": 289.85}], "agreement": {"margin": 0.1, "all methods": {"on_each_member's_sign": {"agree": 2, "disagree": 0}, "on_each_pair's_order": {"agree": 1, "disagree": 0}}, "HSE06 against r²SCAN": {"on_each_member's_sign": {"agree": 2, "disagree": 0}, "on_each_pair's_order": {"agree": 1, "disagree": 0}, "mean_difference": 0.055, "mean_absolute_difference_as_percent_of_the_mean_size": 0.0, "mean_absolute_difference_in_changes_between_members_as_percent_of_their_mean_size": 8.3}, "PBEsol against r²SCAN": {"on_each_member's_sign": {"agree": 2, "disagree": 0}, "on_each_pair's_order": {"agree": 1, "disagree": 0}, "mean_difference": 0.12, "mean_absolute_difference_as_percent_of_the_mean_size": 0.0, "mean_absolute_difference_in_changes_between_members_as_percent_of_their_mean_size": 16.7}}}, {"quantity": "shift from free ZnEt2's C bonded to 2 H, C and Zn, in eV", "methods_and_checks": ["Plane-wave PAW DFT in VASP 6.6.1, as the difference of total energies with and without a core hole, corrected on a surface for the hole's periodic images. Each functional takes the same structure, which r²SCAN+rVV10 in our DFT code relaxed, mostly from a learned potential's proposal. Each element's binding energies are tied to one measured line, so the functionals' agreement on their size shows little, and it's their changes between members that test them. The runs have a frozen core, and on our test molecules r²SCAN's 2p shifts of Al, Si, P and S were on average 6 to 7% larger than all-electron PySCF's, by up to 0.6 eV, and some metals' were off by as large a share or more. A small shift whose initial- and final-state parts nearly cancel can be off by a larger one. A member with unlike atoms of an element gives the sort that its note names. Unless the quantity names an element, that atom can be of another element from one member to the next, as the one that binds comes first. Outside metals each face has its own zero, its vacuum level, so a change of binding energy between faces includes that of their potentials, and spectra wouldn't show it as it stands. Members can differ in their site and coverage, and their own records have the known errors."], "members": [{"member": "bare α-Al₂O₃(0001)", "note": "1s of C in ZnEt2, bonded to 2 H, C and Zn, and to Al of the surface; the mean of 1 at 0.22 and 1 at 0.60 in r²SCAN; counted from free ZnEt2's C bonded to 2 H, C and Zn; its sort is unchecked against measurements", "r²SCAN": 0.41, "HSE06": 0.44, "PBEsol": 0.37}, {"member": "bare amorphous Al₂O₃", "note": "1s of C in ZnEt2, bonded to 2 H, C and Zn, and to Al of the surface; counted from free ZnEt2's C bonded to 2 H, C and Zn; its sort is unchecked against measurements", "r²SCAN": 0.28, "HSE06": 0.34, "PBEsol": 0.23}], "agreement": {"margin": 0.1, "all methods": {"on_each_member's_sign": {"agree": 2, "disagree": 0}, "on_each_pair's_order": {"agree": 0, "disagree": 0, "too_close_to_tell": 1}}, "HSE06 against r²SCAN": {"on_each_member's_sign": {"agree": 2, "disagree": 0}, "on_each_pair's_order": {"agree": 0, "disagree": 0, "too_close_to_tell": 1}, "mean_difference": 0.045, "mean_absolute_difference_as_percent_of_the_mean_size": 13.0, "mean_absolute_difference_in_changes_between_members_as_percent_of_their_mean_size": 23.1}, "PBEsol against r²SCAN": {"on_each_member's_sign": {"agree": 2, "disagree": 0}, "on_each_pair's_order": {"agree": 1, "disagree": 0}, "mean_difference": -0.045, "mean_absolute_difference_as_percent_of_the_mean_size": 13.0, "mean_absolute_difference_in_changes_between_members_as_percent_of_their_mean_size": 7.7}}}, {"quantity": "shift from free ZnEt2's C bonded to 3 H and C, in eV", "methods_and_checks": ["Plane-wave PAW DFT in VASP 6.6.1, as the difference of total energies with and without a core hole, corrected on a surface for the hole's periodic images. Each functional takes the same structure, which r²SCAN+rVV10 in our DFT code relaxed, mostly from a learned potential's proposal. Each element's binding energies are tied to one measured line, so the functionals' agreement on their size shows little, and it's their changes between members that test them. The runs have a frozen core, and on our test molecules r²SCAN's 2p shifts of Al, Si, P and S were on average 6 to 7% larger than all-electron PySCF's, by up to 0.6 eV, and some metals' were off by as large a share or more. A small shift whose initial- and final-state parts nearly cancel can be off by a larger one. A member with unlike atoms of an element gives the sort that its note names. Unless the quantity names an element, that atom can be of another element from one member to the next, as the one that binds comes first. Outside metals each face has its own zero, its vacuum level, so a change of binding energy between faces includes that of their potentials, and spectra wouldn't show it as it stands. Members can differ in their site and coverage, and their own records have the known errors."], "members": [{"member": "bare α-Al₂O₃(0001)", "note": "1s of C in ZnEt2, bonded to 3 H and C; counted from free ZnEt2's C bonded to 3 H and C; its sort is unchecked against measurements", "r²SCAN": -0.2, "HSE06": -0.18, "PBEsol": -0.25}, {"member": "bare amorphous Al₂O₃", "note": "1s of C in ZnEt2, bonded to 3 H and C; counted from free ZnEt2's C bonded to 3 H and C; its sort is unchecked against measurements", "r²SCAN": -0.65, "HSE06": -0.66, "PBEsol": -0.7}], "agreement": {"margin": 0.1, "all methods": {"on_each_member's_sign": {"agree": 2, "disagree": 0}, "on_each_pair's_order": {"agree": 1, "disagree": 0}}, "HSE06 against r²SCAN": {"on_each_member's_sign": {"agree": 2, "disagree": 0}, "on_each_pair's_order": {"agree": 1, "disagree": 0}, "mean_difference": 0.005, "mean_absolute_difference_as_percent_of_the_mean_size": 3.5, "mean_absolute_difference_in_changes_between_members_as_percent_of_their_mean_size": 6.7}, "PBEsol against r²SCAN": {"on_each_member's_sign": {"agree": 2, "disagree": 0}, "on_each_pair's_order": {"agree": 1, "disagree": 0}, "mean_difference": -0.05, "mean_absolute_difference_as_percent_of_the_mean_size": 11.8, "mean_absolute_difference_in_changes_between_members_as_percent_of_their_mean_size": 0.0}}}, {"quantity": "shift from the substrate's own line, of a surface atom that the species has changed, in eV", "methods_and_checks": ["Plane-wave PAW DFT in VASP 6.6.1, as the difference of total energies with and without a core hole, corrected on a surface for the hole's periodic images. Each functional takes the same structure, which r²SCAN+rVV10 in our DFT code relaxed, mostly from a learned potential's proposal. Each element's binding energies are tied to one measured line, so the functionals' agreement on their size shows little, and it's their changes between members that test them. The runs have a frozen core, and on our test molecules r²SCAN's 2p shifts of Al, Si, P and S were on average 6 to 7% larger than all-electron PySCF's, by up to 0.6 eV, and some metals' were off by as large a share or more. A small shift whose initial- and final-state parts nearly cancel can be off by a larger one. A member with unlike atoms of an element gives the sort that its note names. Unless the quantity names an element, that atom can be of another element from one member to the next, as the one that binds comes first. Outside metals each face has its own zero, its vacuum level, so a change of binding energy between faces includes that of their potentials, and spectra wouldn't show it as it stands. Members can differ in their site and coverage, and their own records have the known errors."], "members": [{"member": "bare α-Al₂O₃(0001)", "note": "2p3/2 of surface Al bonded to 3 O, and to C of the species; its sort is unchecked against measurements", "r²SCAN": -0.11, "HSE06": -0.05, "PBEsol": 0.0}, {"member": "bare amorphous Al₂O₃", "note": "2p3/2 of surface Al bonded to 3 O, and to C and Zn of the species; its sort is unchecked against measurements", "r²SCAN": -1.25, "HSE06": -1.24, "PBEsol": -1.15}], "agreement": {"margin": 0.1, "all methods": {"on_each_member's_sign": {"agree": 1, "disagree": 0, "too_close_to_tell": 1}, "on_each_pair's_order": {"agree": 1, "disagree": 0}}, "HSE06 against r²SCAN": {"on_each_member's_sign": {"agree": 1, "disagree": 0, "too_close_to_tell": 1}, "on_each_pair's_order": {"agree": 1, "disagree": 0}, "mean_difference": 0.035, "mean_absolute_difference_as_percent_of_the_mean_size": 5.1, "mean_absolute_difference_in_changes_between_members_as_percent_of_their_mean_size": 4.4}, "PBEsol against r²SCAN": {"on_each_member's_sign": {"agree": 1, "disagree": 0, "too_close_to_tell": 1}, "on_each_pair's_order": {"agree": 1, "disagree": 0}, "mean_difference": 0.105, "mean_absolute_difference_as_percent_of_the_mean_size": 15.4, "mean_absolute_difference_in_changes_between_members_as_percent_of_their_mean_size": 0.9}}}]}